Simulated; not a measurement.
{"material": "amorphous C₈₁H₁₉ at 2.298 g/cm³", "family": "covalent amorphous films", "design": {"base": "C", "second": "H", "second_percent": 19, "third": null, "third_percent": 0, "fourth": null, "fourth_percent": 0, "packing": 75}, "nominal_atomic_percent": {"C": 81.0, "H": 19.0}, "method": "One cell of this glass, which learned potentials quenched from the melt and DFT then relaxed. One cell's values scatter about the glass's. Springs hindered gas molecules from forming while it was hot, and where there is Si they also hinder any O from bonding to C or H. The density is an input. So fast a quench leaves far more dangling bonds than a real film has, and the composition may really crystallise or unmix. VASP then calculated the cells in r²SCAN+rVV10 at one k-point, without spin. A learned potential proposes how the ions follow a strain or a field, and directions in which it slides are pinned. That can leave one cell's modulus a fifth too high. The moduli are Voigt's averages, an upper bound. Neighbours are counted within 0.4 Å of the sum of their covalent radii but not across four-membered rings, and their means are over the atoms other than hydrogen. The mean bond length averages each kind of bond's median, and leaves out bonds to hydrogen. The formation energy is from the elements' crystals and molecules, with no correction. The electrons' responses are plain r²SCAN's. The spectrum is of independent electrons on a finer mesh, with the empty bands raised by HSE06's shift. The index is at 633 nm, from ε∞ in a finite field, with that spectrum's dispersion.", "check_against_measurements": {"summary": "Against measurements on deposited films, at their measured densities, this method's mean error, and its root-mean-square error in a change, were: Young's modulus 15% high and 31% (9 cases, and 4 with no value); index 31% high and 76% (10 cases, and 7 with no value); dielectric constant κ 4% low and 23% (13 cases, and 1 with no value). Over amorphous materials of all sorts, they were 1% high and 2% for 50 bond lengths, and 1% high and 13% for 53 coordination numbers. The index did no better than predicting no change. No formation energy or thermal conductivity was compared.", "properties": {"Young's modulus": {"bar": "missed, with an error in a change of 31%, against a bar of 22% and 143% for predicting no change", "least_change_taken_as_resolved": "37%"}, "dielectric constant κ": {"bar": "missed, with an error in a change of 23%, against a bar of 15% and 40% for predicting no change", "least_change_taken_as_resolved": "27%"}, "mean bond length": {"bar": "missed, with an error in a change of 2.7% among films, against a bar of 2% and 22% for predicting no change", "least_change_taken_as_resolved": "4%"}, "mean coordination number": {"bar": "missed, with an error in a change of 13% (15% among films), against a bar of 10% and 69% for predicting no change", "least_change_taken_as_resolved": "17%"}}, "failed": {"refractive index": "an error in a change of 76%, against a bar of 3.5% and 18% for predicting no change"}}, "atoms_in_the_cell": {"C": 94, "H": 22}, "density_g_per_cm3": 2.298, "youngs_modulus_gpa": 318.541, "mean_coordination": 3.362, "mean_bond_length_angstrom": 1.495, "formation_energy_ev_per_atom": 0.443, "pressure_gpa": -1.77, "bulk_modulus_gpa": 192.405, "shear_modulus_gpa": 130.115, "failures": [], "structure_from_the_learned_potential": {"cubic_cell_side_angstrom": 9.405, "positions_angstrom": {"C": [[7.852, 2.313, 9.127], [8.951, 7.374, 7.331], [6.192, 6.41, 7.226], [7.652, 0.722, 7.359], [7.859, 5.228, 5.757], [5.285, 1.21, 0.991], [2.677, 0.75, 1.208], [3.148, 2.23, 6.333], [3.925, 1.322, 7.244], [8.477, 7.517, 5.933], [7.83, 5.39, 1.602], [6.49, 1.948, 3.351], [6.29, 3.622, 1.194], [7.032, 1.315, 8.539], [3.215, 7.725, 9.004], [3.797, 7.493, 4.38], [4.992, 6.721, 4.974], [3.545, 1.682, 5.027], [4.61, 4.182, 5.857], [4.223, 0.498, 5.119], [1.263, 3.999, 2.972], [5.982, 0.691, 2.461], [6.312, 7.942, 3.489], [5.263, 8.819, 2.901], [0.504, 7.123, 3.284], [7.887, 8.746, 5.341], [6.017, 0.73, 9.168], [2.37, 5.507, 8.252], [5.279, 7.316, 6.484], [2.965, 7.591, 5.686], [3.85, 3.26, 1.388], [3.801, 6.754, 6.679], [4.193, 8.703, 9.249], [5.147, 2.755, 1.155], [6.471, 4.94, 1.85], [7.815, 1.658, 3.061], [2.077, 7.841, 0.45], [0.351, 8.676, 1.821], [0.193, 6.009, 4.22], [6.032, 6.537, 3.859], [5.982, 2.89, 4.315], [1.283, 5.536, 9.303], [3.201, 6.603, 8.055], [1.239, 6.739, 0.683], [5.584, 5.642, 2.704], [0.94, 1.746, 3.742], [8.701, 4.197, 1.147], [0.684, 8.538, 3.279], [8.27, 9.099, 1.475], [0.018, 3.449, 2.297], [1.282, 0.092, 5.465], [3.399, 6.585, 3.171], [9.109, 2.271, 2.933], [2.126, 2.675, 3.096], [3.588, 4.626, 1.613], [7.573, 3.264, 0.647], [1.42, 3.445, 7.376], [0.349, 4.489, 9.401], [5.597, 8.772, 6.994], [2.564, 2.3, 1.599], [9.373, 3.634, 5.01], [4.696, 3.354, 4.521], [8.107, 3.89, 5.397], [8.67, 6.29, 5.269], [9.206, 2.179, 8.557], [0.6, 4.638, 4.169], [0.25, 7.105, 1.734], [3.961, 0.405, 0.719], [6.025, 3.975, 6.5], [3.519, 2.528, 3.857], [1.692, 9.08, 1.106], [3.519, 3.641, 6.649], [4.149, 5.604, 5.609], [6.56, 6.539, 8.542], [1.652, 2.356, 6.44], [4.137, 8.944, 3.955], [7.002, 9.275, 6.525], [6.732, 5.272, 6.541], [2.522, 4.268, 7.449], [0.675, 2.357, 5.153], [5.598, 8.796, 8.67], [4.181, 5.629, 2.492], [0.665, 1.278, 6.227], [6.861, 3.104, 5.569], [4.576, 0.362, 6.521], [7.523, 7.847, 0.94], [7.355, 8.684, 3.893], [0.227, 3.591, 8.187], [1.05, 0.234, 4.092], [2.028, 8.487, 6.118], [7.521, 0.272, 2.685], [6.549, 7.728, 9.299], [9.13, 1.082, 7.435], [8.237, 6.7, 1.44]], "H": [[8.763, 6.369, 7.688], [8.547, 8.062, 8.054], [0.18, 0.216, 7.931], [2.357, 6.645, 2.913], [8.629, 0.13, 5.283], [0.63, 7.437, 7.334], [0.505, 1.814, 9.312], [1.73, 4.772, 2.405], [3.956, 1.512, 8.295], [1.993, 8.556, 7.197], [8.808, 3.992, 7.57], [5.89, 3.537, 7.495], [2.629, 4.911, 1.243], [4.089, 1.96, 3.136], [6.958, 6.128, 4.217], [4.787, 8.343, 2.048], [7.031, 2.104, 5.957], [1.789, 2.7, 0.939], [8.294, 0.475, 0.733], [3.269, 9.302, 3.399], [7.167, 5.731, 8.912], [3.24, 5.452, 5.024]]}}, "structure_relaxed_by_dft": {"cubic_cell_side_angstrom": 9.405, "positions_angstrom": {"C": [[7.872, 2.312, 9.134], [8.882, 7.41, 7.411], [6.16, 6.386, 7.272], [7.656, 0.722, 7.352], [7.912, 5.252, 5.829], [5.319, 1.196, 1.016], [2.681, 0.757, 1.197], [3.167, 2.226, 6.324], [3.931, 1.315, 7.242], [8.575, 7.567, 5.955], [7.825, 5.391, 1.598], [6.508, 1.969, 3.352], [6.279, 3.622, 1.163], [7.036, 1.329, 8.53], [3.221, 7.738, 8.984], [3.805, 7.479, 4.366], [5.001, 6.714, 4.977], [3.542, 1.66, 5.017], [4.617, 4.192, 5.852], [4.215, 0.481, 5.107], [1.263, 3.998, 2.977], [5.999, 0.691, 2.469], [6.321, 7.933, 3.491], [5.27, 8.805, 2.898], [0.498, 7.122, 3.262], [7.928, 8.775, 5.32], [6.022, 0.739, 9.162], [2.362, 5.519, 8.243], [5.282, 7.311, 6.492], [2.954, 7.575, 5.674], [3.847, 3.252, 1.358], [3.812, 6.753, 6.682], [4.2, 8.718, 9.233], [5.165, 2.743, 1.148], [6.457, 4.946, 1.832], [7.825, 1.658, 3.063], [2.085, 7.849, 0.431], [0.342, 8.678, 1.79], [0.201, 6.028, 4.207], [6.04, 6.53, 3.867], [5.998, 2.934, 4.296], [1.283, 5.541, 9.291], [3.2, 6.615, 8.044], [1.235, 6.746, 0.652], [5.592, 5.629, 2.703], [0.941, 1.751, 3.742], [8.706, 4.2, 1.155], [0.683, 8.523, 3.252], [8.249, 9.099, 1.465], [0.01, 3.45, 2.297], [1.273, 0.08, 5.446], [3.398, 6.573, 3.157], [9.113, 2.274, 2.921], [2.133, 2.678, 3.092], [3.583, 4.613, 1.592], [7.583, 3.281, 0.631], [1.44, 3.429, 7.389], [0.358, 4.48, 0.015], [5.604, 8.764, 7.004], [2.563, 2.303, 1.573], [9.4, 3.653, 5.032], [4.719, 3.391, 4.498], [8.131, 3.913, 5.418], [8.75, 6.321, 5.333], [9.235, 2.146, 8.571], [0.617, 4.662, 4.182], [0.234, 7.107, 1.696], [3.98, 0.4, 0.726], [6.033, 3.976, 6.511], [3.539, 2.524, 3.85], [1.692, 9.089, 1.081], [3.521, 3.645, 6.633], [4.145, 5.612, 5.622], [6.476, 6.498, 8.585], [1.661, 2.343, 6.423], [4.144, 8.924, 3.941], [7.009, 9.271, 6.518], [6.748, 5.268, 6.572], [2.527, 4.28, 7.437], [0.693, 2.362, 5.156], [5.602, 8.8, 8.65], [4.177, 5.615, 2.495], [0.672, 1.27, 6.223], [6.875, 3.122, 5.559], [4.581, 0.351, 6.52], [7.484, 7.854, 0.936], [7.358, 8.689, 3.894], [0.276, 3.558, 8.228], [1.043, 0.23, 4.077], [1.994, 8.446, 6.098], [7.523, 0.266, 2.686], [6.515, 7.728, 9.32], [9.142, 1.07, 7.433], [8.222, 6.698, 1.426]], "H": [[8.72, 6.383, 7.728], [8.371, 8.064, 8.098], [0.177, 0.182, 7.909], [2.374, 6.669, 2.843], [8.582, 0.228, 5.236], [0.551, 7.522, 7.552], [0.52, 1.76, 9.329], [1.731, 4.778, 2.416], [3.958, 1.527, 8.29], [1.924, 8.496, 7.181], [8.868, 3.973, 7.598], [5.899, 3.52, 7.499], [2.608, 4.896, 1.266], [4.11, 1.964, 3.119], [6.961, 6.096, 4.217], [4.785, 8.347, 2.034], [7.039, 2.11, 5.926], [1.78, 2.714, 0.924], [8.269, 0.492, 0.739], [3.28, 9.284, 3.37], [7.081, 5.684, 8.958], [3.244, 5.44, 5.03]]}}, "run_times": ["melt and quenches on learned NEPs in LAMMPS, and an anneal on PET-MAD-S 1.6, 6 runs (115 to 116 atoms): 3,444 to 6,190 s each on 4 vCPUs (AMD EPYC, Intel Xeon).", "r²SCAN+rVV10 relaxation in VASP, 4 runs (116 atoms): 266 to 360 s each on 16 vCPUs (AMD EPYC, Intel Xeon).", "a step, with no result, 2 runs: 48 to 1,478 s each on 16 vCPUs (Intel Xeon).", "r²SCAN+rVV10 elastic constants in VASP, 4 runs (116 atoms): 489 to 666 s each on 16 vCPUs (AMD EPYC, Intel Xeon).", "HSE06 levels in VASP, 2 runs (116 atoms): 42 to 79 s each on 16 vCPUs (AMD EPYC, Intel Xeon).", "r²SCAN optical spectrum in VASP, 2 runs (116 atoms): 309 to 329 s each on 16 vCPUs (AMD EPYC)."]}